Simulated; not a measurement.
{"subject": "Diffusion of Cu along the Σ13 (431)[-111] symmetric tilt boundary of Mo (bcc)", "series": ["Solutes and the host's own atoms diffusing along the Σ13 (431)[-111] symmetric tilt boundary of Mo (bcc), in which the moving element changes", "Diffusion of Cu along grain boundaries of Mo (bcc), in which the boundary changes", "Diffusion of Cu along the Σ13 (431)[-111] symmetric tilt boundary of metals, in which the host changes"], "method": "Plane-wave PAW r²SCAN, at a cutoff of 450 eV, with no spin–orbit coupling, zero-point energy, tunnelling or entropy. The periodic cell has 160 sites and one defect, 10.3 Å from its images. Its size is fixed, as are the atoms at its second boundary, 12.6 Å away. The perfect crystal's cell has 128 sites, and meshes that are about as dense. A learned potential proposed the defect's forms and the hops between them, some of several atoms at once, within about 4.5 Å of the boundary. An optimiser of ours then relaxed on r²SCAN's forces the forms that might be lowest, and the forms and saddles of the lowest routes, aiming at 0.03 eV/Å, on 4 k-points and with a Gaussian smearing of 0.25 eV. Those runs had no spin. It passed by those of the host's hops that the potential, corrected by the case's DFT results, put about 0.3 eV or more under their route's top. For some lesser hop it found only a path that stays under the route's top, and no saddle. Hops in which atoms pass from site to site in a ring round the cell were left out. Each relaxed hop was traced from end to end, in steps that move no atom by more than about 1 Å, so a short one may have no points but its ends and its top. No frequencies were calculated. Each energy is a single point on 24 k-points, with a search for lower electronic states, extrapolated from a smearing of 0.15 eV. There the program solves a few k-points and interpolates to the rest, and the search's trials take a coarser mesh. The other methods are such single points on r²SCAN's deciding structures, on 24 k-points, scaled to their own volume of Mo: PBEsol (360 eV, lengths × 0.9932) and RPBE (360 eV, lengths × 1.008). Lengths, charges and moments are r²SCAN's. A route is a chain of hops that carries Cu on without end, at least partly along the named direction, and its migration barrier is its highest point over that defect's lowest form. A guest and its vacancy or extra atom travel together, within about half the cell's width, so routes on which they part are left out. Each activation energy counts from the lowest state in its own cell, so where the boundary binds the mover it can have a higher one than the crystal and still carry more. An activation energy adds the cost of forming that defect from the lowest state of Cu in the same cell, with the host's atoms taken from or given to the perfect crystal.", "known_errors": "In random cases without a gap, a second search, twice as hard and on another potential, changed the easiest direction's value by 0.03 eV on average (2% of the mean value), and by over 0.1 eV in 4 of 32, and the other direction's by 0.02 eV on average (1% of the mean value), and by over 0.1 eV in 3 of 32. In tests, mostly of metals' grain boundaries, a new search in a cell of about twice the area changed the easiest direction's value by 0.15 eV on average (8% of the mean value), and by over 0.1 eV in 7 of 12, and the other direction's by 0.13 eV on average (6% of the mean value), and by over 0.1 eV in 3 of 11. One ordered boundary or interface at 0 K isn't a real one, which is more disordered and has many routes.", "lab_check": "This sort missed its lab check, of activation energies in metals. Differences between guests in one metal were off by 0.41 eV, or 148% of their measured size. Differences between metals' self-diffusion were off by 0.50 eV, or 54% of their measured size. Most guests' measurements are of the triple product, which includes segregation, and were compared with the route's top over the guest in the perfect crystal. The median of three of our higher-energy boundaries stood for a polycrystal. Each was taken in its easiest direction, though a real polycrystal needs the harder ones too.", "clean_boundary": {"method": "r²SCAN", "crystal": "bcc", "sigma": 13, "disorientation_deg": 27.8, "energy_J_m2": 1.931, "excess_volume_A": 0.25, "work_of_separation_J_m2": 4.53, "roomiest_hole_radius_A": 2.06, "roomiest_hole_radius_in_the_bulk_A": 1.76, "repeat_in_coincidence_cells": 1, "found_by": "A search of 2,399 trials on interatomic potentials, ranked by the learned PET-MAD, varied the grains' slide, the boundary's number of atoms and its repeat, at the crystal's composition. r²SCAN relaxed the lowest candidates, and this is the lowest of those that ended soundly, or the simplest that ties with it."}, "in_the_perfect_crystal": [{"defect": "Cu on a site", "searched": {"PET-MAD": {"starts": 5, "forms": 1}, "r²SCAN": {"forms": 1}}, "forms": [{"form": "A", "Cu": {"neighbours_A": {"Mo": [2.74, 2.74, 2.75, 2.75, 2.75, 2.75, 2.75, 2.75, 3.1, 3.1, 3.1, 3.1, 3.1, 3.1]}, "next_atom_beyond_those_A": 4.45, "Voronoi_volume_A3": 15.7, "from_the_nearest_Mo_site_A": 0.0, "Bader_charge_e": -0.36}, "over_the_lowest_form_eV": {"r²SCAN": 0.0}}], "lowest_form_over_the_lowest_state_of_Cu_here_eV": {"r²SCAN": 0.0, "PBEsol": 0.0, "RPBE": 0.0}}, {"defect": "Cu in place of Mo, with one Mo vacancy", "searched": {"PET-MAD": {"starts": 25, "forms": 7, "paths": 16}, "r²SCAN": {"forms": 2, "paths": 2, "further_tops_looked_at": 1}}, "forms": [{"form": "A", "Cu": {"neighbours_A": {"Mo": [2.71, 2.71, 2.71, 2.76, 2.76, 2.76, 2.85, 3.02, 3.02, 3.02, 3.17, 3.17, 3.17]}, "next_atom_beyond_those_A": 4.34, "Voronoi_volume_A3": 17.2, "from_the_nearest_Mo_site_A": 0.11, "Bader_charge_e": -0.36}, "emptiest_Mo_site_before_it_was_emptied": {"neighbours_A": {"Mo": [2.73, 2.73, 2.73, 2.73, 2.73, 2.73, 2.73, 2.73, 3.15, 3.15, 3.15, 3.15, 3.15, 3.15]}, "next_atom_beyond_those_A": 4.46, "Voronoi_volume_A3": 15.6}, "nearest_atom_to_that_site_now_A": 2.61, "Cu_to_that_A": 2.61, "over_the_lowest_form_eV": {"r²SCAN": 0.0}}, {"form": "B", "Cu": {"neighbours_A": {"Mo": [2.73, 2.73, 2.73, 2.73, 2.74, 2.74, 2.74, 2.75, 3.09, 3.09, 3.09, 3.09, 3.11]}, "next_atom_beyond_those_A": 4.43, "Voronoi_volume_A3": 15.9, "from_the_nearest_Mo_site_A": 0.0, "Bader_charge_e": -0.45}, "emptiest_Mo_site_before_it_was_emptied": {"neighbours_A": {"Mo": [2.73, 2.73, 2.73, 2.73, 2.73, 2.73, 2.73, 2.73, 3.15, 3.15, 3.15, 3.15, 3.15, 3.15]}, "next_atom_beyond_those_A": 4.46, "Voronoi_volume_A3": 15.6}, "nearest_atom_to_that_site_now_A": 2.71, "Cu_to_that_A": 3.15, "over_the_lowest_form_eV": {"r²SCAN": 0.34}}], "lowest_form_over_the_lowest_state_of_Cu_here_eV": {"r²SCAN": 2.88, "PBEsol": 2.83, "RPBE": 2.59}, "main_hops": [{"hop": 1, "between_forms": ["A", "A"], "atoms_that_move_A": [["Cu", 2.5]], "Cu_at_the_top": {"neighbours_A": {"Mo": [2.63, 2.63, 2.63, 2.63, 2.63, 2.63]}, "next_atom_beyond_those_A": 3.38, "Voronoi_volume_A3": 19.0, "Bader_charge_e": -0.28}, "top_over_its_two_ends_eV": {"r²SCAN": [0.58, 0.58]}, "top_over_the_lowest_form_eV": {"r²SCAN": 0.58}}, {"hop": 2, "between_forms": ["A", "B"], "atoms_that_move_A": [["Mo", 2.65]], "Mo_at_the_top": {"neighbours_A": {"Mo": [2.6, 2.61, 2.71, 2.71, 2.71], "Cu": [2.65]}, "next_atom_beyond_those_A": 3.18, "Voronoi_volume_A3": 19.1, "Bader_charge_e": 0.17}, "top_over_its_two_ends_eV": {"r²SCAN": [1.35, 1.01]}, "top_over_the_lowest_form_eV": {"r²SCAN": 1.35}}], "lowest_route_in_any_direction": {"hops_in_a_repeat": 5, "repeat_A": 2.74, "highest_hop": 2, "migration_barrier_eV": {"r²SCAN": 1.35, "PBEsol": 1.23, "RPBE": 1.21}}}, {"defect": "Cu as an interstitial, or on a site beside an interstitial Mo atom", "searched": {"PET-MAD": {"starts": 68, "forms": 6, "paths": 140}, "r²SCAN": {"forms": 2, "paths": 15, "further_tops_looked_at": 6}}, "forms": [{"form": "A", "Cu": {"neighbours_A": {"Mo": [2.21, 2.22, 2.22, 2.22, 2.8, 2.82, 2.82, 2.83]}, "next_atom_beyond_those_A": 3.63, "Voronoi_volume_A3": 12.6, "from_the_nearest_Mo_site_A": 1.75, "Bader_charge_e": -0.69}, "over_the_lowest_form_eV": {"r²SCAN": 0.0}}], "lowest_form_over_the_lowest_state_of_Cu_here_eV": {"r²SCAN": 5.48, "PBEsol": 5.53, "RPBE": 5.32}, "main_hops": [{"hop": 1, "between_forms": ["A", "A"], "atoms_that_move_A": [["Cu", 4.04]], "Cu_at_the_top": {"neighbours_A": {"Mo": [2.17, 2.19, 2.23, 2.43, 2.43, 2.74]}, "next_atom_beyond_those_A": 3.13, "Voronoi_volume_A3": 12.7, "Bader_charge_e": -0.72}, "top_over_its_two_ends_eV": {"r²SCAN": [0.13, 0.13]}, "top_over_the_lowest_form_eV": {"r²SCAN": 0.13}}], "lowest_route_in_any_direction": {"hops_in_a_repeat": 2, "repeat_A": 6.3, "highest_hop": 1, "migration_barrier_eV": {"r²SCAN": 0.13, "PBEsol": 0.13, "RPBE": 0.13}}}], "at_the_boundary": [{"defect": "Cu on a site", "searched": {"PET-MAD": {"starts": 23, "forms": 7}, "r²SCAN": {"forms": 1}}, "forms": [{"form": "A", "Cu": {"height_A": 0.66, "neighbours_A": {"Mo": [2.48, 2.52, 2.63, 2.68, 2.73, 2.73, 2.87, 2.88, 2.9, 3.04, 3.14, 3.2]}, "next_atom_beyond_those_A": 4.13, "Voronoi_volume_A3": 15.1, "from_the_nearest_Mo_site_A": 0.07, "Bader_charge_e": -0.59}, "over_the_lowest_form_eV": {"r²SCAN": 0.0}}], "lowest_form_over_the_lowest_state_of_Cu_here_eV": {"r²SCAN": 0.0, "PBEsol": 0.0, "RPBE": 0.0}}, {"defect": "Cu in place of Mo, with one Mo vacancy", "searched": {"PET-MAD": {"starts": 281, "forms": 254, "paths": 409}, "r²SCAN": {"forms": 20, "paths": 18, "further_tops_looked_at": 12}}, "forms": [{"form": "A", "Cu": {"height_A": 0.67, "neighbours_A": {"Mo": [2.43, 2.47, 2.62, 2.66, 2.77, 2.79, 2.86, 2.89, 2.96]}, "next_atom_beyond_those_A": 3.07, "Voronoi_volume_A3": 15.5, "from_the_nearest_Mo_site_A": 0.06, "Bader_charge_e": -0.63}, "emptiest_Mo_site_before_it_was_emptied": {"height_A": 0.62, "neighbours_A": {"Mo": [2.49, 2.53, 2.67, 2.68, 2.73, 2.73, 2.86, 2.99, 3.01, 3.09, 3.14, 3.23]}, "next_atom_beyond_those_A": 4.17, "Voronoi_volume_A3": 15.5}, "nearest_atom_to_that_site_now_A": 2.07, "Cu_to_that_A": 2.74, "over_the_lowest_form_eV": {"r²SCAN": 0.0}}, {"form": "B", "Cu": {"height_A": 0.66, "neighbours_A": {"Mo": [2.41, 2.49, 2.57, 2.65, 2.79, 2.86, 2.88, 2.89, 2.95, 3.02]}, "next_atom_beyond_those_A": 3.3, "Voronoi_volume_A3": 15.7, "from_the_nearest_Mo_site_A": 0.14, "Bader_charge_e": -0.62}, "emptiest_Mo_site_before_it_was_emptied": {"height_A": 0.62, "neighbours_A": {"Mo": [2.49, 2.53, 2.67, 2.68, 2.73, 2.73, 2.86, 2.99, 3.01, 3.09, 3.14, 3.23]}, "next_atom_beyond_those_A": 4.17, "Voronoi_volume_A3": 15.5}, "nearest_atom_to_that_site_now_A": 2.21, "Cu_to_that_A": 2.61, "over_the_lowest_form_eV": {"r²SCAN": 0.15}}, {"form": "C", "Cu": {"height_A": 0.63, "neighbours_A": {"Mo": [2.5, 2.57, 2.59, 2.68, 2.71, 2.72, 2.76, 2.87, 2.92, 2.99, 3.05, 3.06]}, "next_atom_beyond_those_A": 4.18, "Voronoi_volume_A3": 14.7, "from_the_nearest_Mo_site_A": 0.04, "Bader_charge_e": -0.58}, "emptiest_Mo_site_before_it_was_emptied": {"height_A": 1.72, "neighbours_A": {"Mo": [2.49, 2.66, 2.69, 2.73, 2.73, 2.73, 2.87, 3.01, 3.09, 3.14, 3.17]}, "next_atom_beyond_those_A": 3.35, "Voronoi_volume_A3": 16.4}, "nearest_atom_to_that_site_now_A": 1.93, "Cu_to_that_A": 4.24, "over_the_lowest_form_eV": {"r²SCAN": 0.57}}, {"form": "D", "Cu": {"height_A": 0.62, "neighbours_A": {"Mo": [2.49, 2.56, 2.62, 2.67, 2.7, 2.74, 2.79, 2.88, 2.9, 3.03, 3.08, 3.09]}, "next_atom_beyond_those_A": 4.15, "Voronoi_volume_A3": 14.9, "from_the_nearest_Mo_site_A": 0.04, "Bader_charge_e": -0.58}, "emptiest_Mo_site_before_it_was_emptied": {"height_A": 1.72, "neighbours_A": {"Mo": [2.49, 2.66, 2.69, 2.73, 2.73, 2.73, 2.87, 3.01, 3.09, 3.14, 3.17]}, "next_atom_beyond_those_A": 3.35, "Voronoi_volume_A3": 16.4}, "nearest_atom_to_that_site_now_A": 2.05, "Cu_to_that_A": 5.2, "over_the_lowest_form_eV": {"r²SCAN": 0.61}}, {"form": "E", "Cu": {"height_A": 2.46, "neighbours_A": {"Mo": [2.53, 2.55, 2.64, 2.64, 2.66, 2.76, 2.83, 2.84, 2.95, 2.97, 3.25, 3.26]}, "next_atom_beyond_those_A": 4.02, "Voronoi_volume_A3": 15.3, "from_the_nearest_Mo_site_A": 0.17, "Bader_charge_e": -0.54}, "emptiest_Mo_site_before_it_was_emptied": {"height_A": 0.62, "neighbours_A": {"Mo": [2.49, 2.53, 2.67, 2.68, 2.73, 2.73, 2.86, 2.99, 3.01, 3.09, 3.14, 3.23]}, "next_atom_beyond_those_A": 4.17, "Voronoi_volume_A3": 15.5}, "nearest_atom_to_that_site_now_A": 2.17, "Cu_to_that_A": 3.23, "over_the_lowest_form_eV": {"r²SCAN": 0.63}}, {"form": "F", "Cu": {"height_A": 2.14, "neighbours_A": {"Mo": [2.7, 2.71, 2.74, 2.75, 2.82, 2.83, 2.84, 2.91, 3.03, 3.12, 3.2, 3.24]}, "next_atom_beyond_those_A": 3.68, "Voronoi_volume_A3": 18.0, "from_the_nearest_Mo_site_A": 0.2, "Bader_charge_e": -0.36}, "emptiest_Mo_site_before_it_was_emptied": {"height_A": 0.62, "neighbours_A": {"Mo": [2.49, 2.53, 2.67, 2.68, 2.73, 2.73, 2.86, 2.99, 3.01, 3.09, 3.14, 3.23]}, "next_atom_beyond_those_A": 4.17, "Voronoi_volume_A3": 15.5}, "nearest_atom_to_that_site_now_A": 2.2, "Cu_to_that_A": 2.36, "over_the_lowest_form_eV": {"r²SCAN": 0.73}}, {"form": "G", "Cu": {"height_A": 2.25, "neighbours_A": {"Mo": [2.61, 2.66, 2.71, 2.74, 2.76, 2.8, 2.91, 3.03, 3.04, 3.15, 3.16, 3.32]}, "next_atom_beyond_those_A": 3.69, "Voronoi_volume_A3": 17.8, "from_the_nearest_Mo_site_A": 0.22, "Bader_charge_e": -0.37}, "emptiest_Mo_site_before_it_was_emptied": {"height_A": 1.72, "neighbours_A": {"Mo": [2.49, 2.66, 2.69, 2.73, 2.73, 2.73, 2.87, 3.01, 3.09, 3.14, 3.17]}, "next_atom_beyond_those_A": 3.35, "Voronoi_volume_A3": 16.4}, "nearest_atom_to_that_site_now_A": 2.13, "Cu_to_that_A": 2.54, "over_the_lowest_form_eV": {"r²SCAN": 0.83}}, {"form": "H", "Cu": {"height_A": 1.84, "neighbours_A": {"Mo": [2.54, 2.57, 2.65, 2.69, 2.79, 2.88, 2.88, 2.9, 3.07, 3.16]}, "next_atom_beyond_those_A": 3.49, "Voronoi_volume_A3": 17.9, "from_the_nearest_Mo_site_A": 0.17, "Bader_charge_e": -0.43}, "emptiest_Mo_site_before_it_was_emptied": {"height_A": 2.33, "neighbours_A": {"Mo": [2.53, 2.69, 2.69, 2.72, 2.73, 2.73, 2.78, 3.01, 3.09, 3.13, 3.14, 3.19, 3.28]}, "next_atom_beyond_those_A": 3.98, "Voronoi_volume_A3": 16.2}, "nearest_atom_to_that_site_now_A": 2.31, "Cu_to_that_A": 2.75, "over_the_lowest_form_eV": {"r²SCAN": 1.18}}], "lowest_form_over_the_lowest_state_of_Cu_here_eV": {"r²SCAN": 1.44, "PBEsol": 1.4, "RPBE": 1.33}, "main_hops": [{"hop": 1, "between_forms": ["A", "B"], "atoms_that_move_A": [["Cu", 2.61]], "Cu_at_the_top": {"height_A": 0.59, "neighbours_A": {"Mo": [2.44, 2.49, 2.52, 2.6, 2.66, 2.75, 3.0]}, "next_atom_beyond_those_A": 3.11, "Voronoi_volume_A3": 16.9, "Bader_charge_e": -0.56}, "top_over_its_two_ends_eV": {"r²SCAN": [0.57, 0.42]}, "top_over_the_lowest_form_eV": {"r²SCAN": 0.57}}, {"hop": 2, "between_forms": ["H", "G"], "atoms_that_move_A": [["Cu", 2.62]], "Cu_at_the_top": {"height_A": 1.77, "neighbours_A": {"Mo": [2.53, 2.59, 2.68, 2.69, 2.82, 2.92, 2.95]}, "next_atom_beyond_those_A": 3.31, "Voronoi_volume_A3": 18.7, "Bader_charge_e": -0.34}, "top_over_its_two_ends_eV": {"r²SCAN": [0.05, 0.4]}, "top_over_the_lowest_form_eV": {"r²SCAN": 1.23}}, {"hop": 3, "between_forms": ["one that isn't listed", "C"], "atoms_that_move_A": [["Mo", 2.64]], "Mo_at_the_top": {"height_A": 1.74, "neighbours_A": {"Mo": [2.5, 2.56, 2.59, 2.63, 2.67]}, "next_atom_beyond_those_A": 2.98, "Voronoi_volume_A3": 18.3, "Bader_charge_e": -0.0}, "top_over_the_lowest_form_eV": {"r²SCAN": 1.27}}, {"hop": 4, "between_forms": ["C", "D"], "atoms_that_move_A": [["Mo", 2.64]], "Mo_at_the_top": {"height_A": 1.72, "neighbours_A": {"Mo": [2.49, 2.59, 2.62, 2.63, 2.63, 2.91]}, "next_atom_beyond_those_A": 3.23, "Voronoi_volume_A3": 18.2, "Bader_charge_e": -0.01}, "top_over_its_two_ends_eV": {"r²SCAN": [0.72, 0.67]}, "top_over_the_lowest_form_eV": {"r²SCAN": 1.29}}, {"hop": 5, "between_forms": ["G", "one that isn't listed"], "atoms_that_move_A": [["Mo", 1.65]], "Mo_at_the_top": {"height_A": 1.72, "neighbours_A": {"Mo": [2.54, 2.57, 2.59, 2.64], "Cu": [2.6]}, "next_atom_beyond_those_A": 3.05, "Voronoi_volume_A3": 18.5, "Bader_charge_e": 0.06}, "top_over_the_lowest_form_eV": {"r²SCAN": 1.36}}, {"hop": 6, "between_forms": ["one that isn't listed", "one that isn't listed"], "atoms_that_move_A": [["Mo", 2.43]], "Mo_at_the_top": {"height_A": 0.42, "neighbours_A": {"Cu": [2.52], "Mo": [2.53, 2.6, 2.64, 2.67, 2.71]}, "next_atom_beyond_those_A": 3.21, "Voronoi_volume_A3": 18.1, "Bader_charge_e": 0.02}, "top_over_the_lowest_form_eV": {"r²SCAN": 1.37}}, {"hop": 7, "between_forms": ["H", "one that isn't listed"], "atoms_that_move_A": [["Mo", 2.68]], "Mo_at_the_top": {"height_A": 1.52, "neighbours_A": {"Mo": [2.46, 2.53, 2.63, 2.91, 2.96, 3.0], "Cu": [2.75]}, "next_atom_beyond_those_A": 3.26, "Voronoi_volume_A3": 18.6, "Bader_charge_e": 0.08}, "top_over_the_lowest_form_eV": {"r²SCAN": 1.4}}, {"hop": 8, "between_forms": ["E", "F"], "atoms_that_move_A": [["Mo", 2.35]], "Mo_at_the_top": {"height_A": 0.67, "neighbours_A": {"Mo": [2.51, 2.51, 2.56, 2.77, 2.86, 2.9], "Cu": [2.56]}, "next_atom_beyond_those_A": 3.27, "Voronoi_volume_A3": 17.5, "Bader_charge_e": -0.07}, "top_over_its_two_ends_eV": {"r²SCAN": [0.77, 0.67]}, "top_over_the_lowest_form_eV": {"r²SCAN": 1.4}}], "lowest_route_along_[-111]": {"hops_in_a_repeat": 7, "repeat_A": {"[-111]": 2.73, "[2-57]": 0.0}, "highest_hop": 4, "migration_barrier_eV": {"r²SCAN": 1.29, "PBEsol": 1.21, "RPBE": 1.17}}, "lowest_route_along_[2-57]": {"hops_in_a_repeat": 34, "repeat_A": {"[-111]": 6.37, "[2-57]": 9.28}, "highest_hop": 8, "migration_barrier_eV": {"r²SCAN": 1.4, "PBEsol": 1.37, "RPBE": 1.27}}}, {"defect": "Cu as an interstitial, or on a site beside an interstitial Mo atom", "searched": {"PET-MAD": {"starts": 192, "forms": 46, "paths": 593}, "r²SCAN": {"forms": 4, "paths": 4, "further_tops_looked_at": 6}}, "forms": [{"form": "A", "Cu": {"height_A": 0.58, "neighbours_A": {"Mo": [2.29, 2.35, 2.42, 2.6, 2.63, 2.63, 2.66, 2.74]}, "next_atom_beyond_those_A": 2.92, "Voronoi_volume_A3": 13.5, "from_the_nearest_Mo_site_A": 1.7, "Bader_charge_e": -0.67}, "over_the_lowest_form_eV": {"r²SCAN": 0.0}}, {"form": "B", "Cu": {"height_A": 0.61, "neighbours_A": {"Mo": [2.54, 2.59, 2.66, 2.68, 2.68, 2.69, 2.81, 2.83, 2.91, 3.04, 3.07]}, "next_atom_beyond_those_A": 3.33, "Voronoi_volume_A3": 15.1, "from_the_nearest_Mo_site_A": 0.16, "Bader_charge_e": -0.54}, "Mo_atom_farthest_off_a_site": {"height_A": 0.56, "neighbours_A": {"Mo": [2.3, 2.45, 2.46, 2.6, 2.68, 2.8, 2.81, 2.96, 3.05], "Cu": [2.69]}, "next_atom_beyond_those_A": 3.8, "Voronoi_volume_A3": 14.3, "from_the_nearest_Mo_site_A": 1.64}, "Cu_to_that_A": 2.69, "host_atoms_well_off_their_sites": 1, "over_the_lowest_form_eV": {"r²SCAN": 1.47}}], "lowest_form_over_the_lowest_state_of_Cu_here_eV": {"r²SCAN": 0.87, "PBEsol": 0.91, "RPBE": 0.9}, "main_hops": [{"hop": 1, "between_forms": ["A", "A"], "atoms_that_move_A": [["Cu", 2.73]], "Cu_at_the_top": {"height_A": 0.58, "neighbours_A": {"Mo": [2.26, 2.29, 2.41, 2.5, 2.58, 2.73, 2.73]}, "next_atom_beyond_those_A": 3.14, "Voronoi_volume_A3": 14.1, "Bader_charge_e": -0.6}, "top_over_its_two_ends_eV": {"r²SCAN": [0.99, 0.99]}, "top_over_the_lowest_form_eV": {"r²SCAN": 0.99}}, {"hop": 2, "between_forms": ["A", "B"], "atoms_that_move_A": [["Cu", 2.68], ["Mo", 2.62]], "Cu_at_the_top": {"height_A": 0.31, "neighbours_A": {"Mo": [2.29, 2.39, 2.43, 2.65, 2.79, 2.83]}, "next_atom_beyond_those_A": 2.94, "Voronoi_volume_A3": 15.2, "Bader_charge_e": -0.58}, "top_over_its_two_ends_eV": {"r²SCAN": [2.42, 0.95]}, "top_over_the_lowest_form_eV": {"r²SCAN": 2.42}}], "lowest_route_along_[-111]": {"hops_in_a_repeat": 1, "repeat_A": {"[-111]": 2.73, "[2-57]": 0.0}, "highest_hop": 1, "migration_barrier_eV": {"r²SCAN": 0.99, "PBEsol": 0.95, "RPBE": 0.88}}, "lowest_route_along_[2-57]": {"hops_in_a_repeat": 10, "repeat_A": {"[-111]": 0.91, "[2-57]": 9.28}, "highest_hop": 2, "migration_barrier_eV": {"r²SCAN": 2.42, "PBEsol": 2.35, "RPBE": 2.17}}}], "result": {"in the perfect crystal": {"carried_in_r²SCAN_by": "Cu in place of Mo, with one Mo vacancy", "activation_energy_eV": {"r²SCAN": 4.23, "PBEsol": 4.05, "RPBE": 3.81}}, "along [-111]": {"carried_in_r²SCAN_by": "Cu as an interstitial, or on a site beside an interstitial Mo atom", "activation_energy_eV": {"r²SCAN": 1.85, "PBEsol": 1.86, "RPBE": 1.78}}, "along [2-57]": {"carried_in_r²SCAN_by": "Cu in place of Mo, with one Mo vacancy", "activation_energy_eV": {"r²SCAN": 2.84, "PBEsol": 2.78, "RPBE": 2.6}}, "segregation_energy_eV_negative_if_bound": {"r²SCAN": -0.73, "PBEsol": -0.68, "RPBE": -0.6}, "easiest_top_over_the_lowest_state_in_the_perfect_crystal_eV": {"r²SCAN": 1.13, "PBEsol": 1.18, "RPBE": 1.18}, "easiest_direction_less_the_perfect_crystal_eV": {"r²SCAN": -2.38, "PBEsol": -2.19, "RPBE": -2.02}, "agreement": "The methods agree on the sign. In r²SCAN, PBEsol and RPBE the activation energy is lower along the boundary. They span 0.36 eV, or 15% of the largest.", "with_the_segregation_energy_counted": {"about": "That difference plus the segregation energy is the change in the activation energy of the flux of Cu, while it's dilute and in equilibrium with the perfect crystal. A strongly bound one soon fills its sites, and then gains less.", "easiest_direction_less_the_perfect_crystal_eV": {"r²SCAN": -3.11, "PBEsol": -2.87, "RPBE": -2.62}, "agreement": "The methods agree on the sign. In r²SCAN, PBEsol and RPBE that flux has a lower activation energy along the boundary. They span 0.49 eV, or 16% of the largest."}, "log10_rates": {"about": "The common logarithm of (kT/h) exp(−E/kT), per second, with that activation energy as E. The prefactor is assumed, and entropies and correlation are left out, so it may be off by a few powers of ten.", "at_100_C": {"easiest direction": {"r²SCAN": -12.1, "PBEsol": -12.2, "RPBE": -11.2, "spread": 1.0}, "perfect crystal": {"r²SCAN": -44.2, "PBEsol": -41.8, "RPBE": -38.6, "spread": 5.6}}, "at_400_C": {"easiest direction": {"r²SCAN": -0.7, "PBEsol": -0.8, "RPBE": -0.2, "spread": 0.6}, "perfect crystal": {"r²SCAN": -18.5, "PBEsol": -17.2, "RPBE": -15.4, "spread": 3.1}}}}, "structures": {"of": "Cu as an interstitial, or on a site beside an interstitial Mo atom, at the boundary, relaxed in r²SCAN", "cell_A": [[10.9146, 0.0, 0.0], [-4.5478, 9.2756, 0.0], [0.0, 0.0, 25.2111]], "boundary_at_z_A": 12.61, "symbols": "Mo Mo Mo Mo Mo Mo Mo Mo Mo Mo Mo Mo Mo Mo Mo Mo Mo Mo Mo Mo Mo Mo Mo Mo Mo Mo Mo Mo Mo Mo Mo Mo Mo Mo Mo Mo Mo Mo Mo Mo Mo Mo Mo Mo Mo Mo Mo Mo Mo Mo Mo Mo Mo Mo Mo Mo Mo Mo Mo Mo Mo Mo Mo Mo Mo Mo Mo Mo Mo Mo Mo Mo Mo Mo Mo Mo Mo Mo Mo Mo Mo Mo Mo Mo Mo Mo Mo Mo Mo Mo Mo Mo Mo Mo Mo Mo Mo Mo Mo Mo Mo Mo Mo Mo Mo Mo Mo Mo Mo Mo Mo Mo Mo Mo Mo Mo Mo Mo Mo Mo Mo Mo Mo Mo Mo Mo Mo Mo Mo Mo Mo Mo Mo Mo Mo Mo Mo Mo Mo Mo Mo Mo Mo Mo Mo Mo Mo Mo Mo Mo Mo Mo Mo Mo Mo Mo Mo Mo Mo Mo Cu", "lowest_form_A": [[1.45, 1.66, 0.62], [0.68, 4.21, 0.9], [2.59, 6.84, 1.72], [2.14, 2.2, 23.5], [1.14, 8.85, 24.31], [1.9, 6.3, 24.59], [4.18, 1.66, 0.62], [3.41, 4.21, 0.9], [5.32, 6.84, 1.72], [4.87, 2.2, 23.5], [3.86, 8.85, 24.31], [4.63, 6.3, 24.59], [6.9, 1.66, 0.62], [6.14, 4.21, 0.9], [8.05, 6.84, 1.72], [7.6, 2.2, 23.5], [6.59, 8.85, 24.31], [7.36, 6.3, 24.59], [9.63, 1.66, 0.62], [8.87, 4.21, 0.9], [10.78, 6.84, 1.72], [10.32, 2.2, 23.5], [9.32, 8.85, 24.31], [10.09, 6.3, 24.59], [1.56, 9.23, 2.32], [2.45, 2.5, 2.93], [1.59, 4.96, 3.44], [3.39, 7.45, 4.15], [1.56, 0.68, 4.75], [0.63, 3.18, 5.36], [2.48, 5.66, 5.95], [1.55, 8.16, 6.6], [2.48, 1.37, 7.18], [1.55, 3.88, 7.81], [0.65, 6.36, 8.43], [2.45, 8.86, 9.1], [0.64, 2.08, 9.6], [2.47, 4.58, 10.31], [1.47, 7.01, 10.88], [2.3, 0.16, 11.22], [1.71, 2.86, 11.98], [2.19, 7.66, 13.22], [2.98, 5.12, 13.47], [1.07, 2.5, 14.38], [2.05, 0.05, 15.14], [1.18, 6.8, 15.54], [2.02, 4.37, 16.1], [0.23, 1.85, 16.81], [2.08, 8.61, 17.41], [2.98, 6.11, 18.0], [1.13, 3.62, 18.6], [2.07, 1.1, 19.27], [1.13, 7.88, 19.86], [2.05, 5.38, 20.45], [2.96, 2.87, 21.07], [1.16, 0.35, 21.77], [2.93, 7.17, 22.28], [1.11, 4.61, 22.89], [4.29, 9.23, 2.32], [5.18, 2.5, 2.93], [4.32, 4.96, 3.44], [6.12, 7.45, 4.14], [4.29, 0.68, 4.75], [3.36, 3.18, 5.36], [5.2, 5.65, 5.95], [4.27, 8.16, 6.61], [5.21, 1.37, 7.2], [4.27, 3.87, 7.82], [3.37, 6.36, 8.44], [5.15, 8.86, 9.11], [3.39, 2.06, 9.6], [5.19, 4.59, 10.29], [4.18, 7.0, 10.9], [5.22, 0.32, 11.55], [4.45, 2.88, 12.01], [4.93, 7.66, 13.22], [5.74, 5.15, 13.43], [3.88, 2.72, 14.52], [4.86, 0.08, 15.01], [3.92, 6.81, 15.55], [4.8, 4.4, 16.14], [2.98, 1.85, 16.85], [4.8, 8.61, 17.4], [5.72, 6.11, 18.0], [3.87, 3.62, 18.61], [4.81, 1.09, 19.27], [3.86, 7.88, 19.86], [4.78, 5.38, 20.46], [5.69, 2.87, 21.07], [3.89, 0.35, 21.77], [5.66, 7.17, 22.28], [3.84, 4.61, 22.89], [7.02, 9.23, 2.32], [7.91, 2.5, 2.93], [7.05, 4.96, 3.44], [8.85, 7.45, 4.14], [7.02, 0.68, 4.76], [6.09, 3.18, 5.36], [7.94, 5.65, 5.95], [6.99, 8.15, 6.59], [7.94, 1.37, 7.2], [7.0, 3.87, 7.82], [6.08, 6.35, 8.43], [7.86, 8.83, 8.99], [6.12, 2.06, 9.64], [7.93, 4.59, 10.28], [6.89, 6.96, 10.9], [7.9, 0.36, 11.64], [7.15, 2.91, 12.0], [7.67, 7.71, 13.21], [8.44, 5.14, 13.44], [6.54, 2.53, 14.38], [7.55, 0.08, 14.95], [6.65, 6.8, 15.54], [7.51, 4.36, 16.07], [5.72, 1.85, 16.83], [7.52, 8.6, 17.44], [8.45, 6.1, 18.0], [6.61, 3.62, 18.6], [7.54, 1.09, 19.27], [6.59, 7.88, 19.86], [7.51, 5.37, 20.45], [8.42, 2.87, 21.07], [6.62, 0.35, 21.77], [8.38, 7.17, 22.28], [6.57, 4.61, 22.89], [9.75, 9.23, 2.32], [10.64, 2.5, 2.93], [9.78, 4.96, 3.44], [11.58, 7.45, 4.14], [9.74, 0.68, 4.75], [8.82, 3.18, 5.36], [10.67, 5.66, 5.95], [9.74, 8.15, 6.59], [10.65, 1.38, 7.19], [9.73, 3.88, 7.81], [8.82, 6.35, 8.42], [10.66, 8.85, 9.05], [8.85, 2.07, 9.64], [10.67, 4.6, 10.28], [9.65, 6.98, 10.86], [10.59, 0.33, 11.58], [9.91, 2.9, 11.99], [10.38, 7.67, 13.2], [11.18, 5.09, 13.46], [9.26, 2.49, 14.35], [10.28, 0.07, 14.97], [9.38, 6.8, 15.55], [10.22, 4.35, 16.07], [8.44, 1.84, 16.79], [10.28, 8.6, 17.42], [11.17, 6.11, 18.0], [9.32, 3.62, 18.59], [10.25, 1.1, 19.27], [9.32, 7.88, 19.86], [10.24, 5.37, 20.45], [11.15, 2.87, 21.07], [9.35, 0.35, 21.77], [11.11, 7.17, 22.28], [9.3, 4.61, 22.89], [3.2, 0.89, 13.19]], "top_of_the_easiest_route_A": [[1.45, 1.66, 0.62], [0.68, 4.21, 0.9], [2.59, 6.84, 1.72], [2.14, 2.2, 23.5], [1.14, 8.85, 24.31], [1.9, 6.3, 24.59], [4.18, 1.66, 0.62], [3.41, 4.21, 0.9], [5.32, 6.84, 1.72], [4.87, 2.2, 23.5], [3.86, 8.85, 24.31], [4.63, 6.3, 24.59], [6.9, 1.66, 0.62], [6.14, 4.21, 0.9], [8.05, 6.84, 1.72], [7.6, 2.2, 23.5], [6.59, 8.85, 24.31], [7.36, 6.3, 24.59], [9.63, 1.66, 0.62], [8.87, 4.21, 0.9], [10.78, 6.84, 1.72], [10.32, 2.2, 23.5], [9.32, 8.85, 24.31], [10.09, 6.3, 24.59], [1.57, 9.24, 2.32], [2.46, 2.51, 2.93], [1.6, 4.96, 3.44], [3.41, 7.46, 4.14], [1.58, 0.69, 4.74], [0.65, 3.19, 5.35], [2.5, 5.68, 5.95], [1.59, 8.18, 6.59], [2.51, 1.4, 7.18], [1.58, 3.89, 7.8], [0.68, 6.38, 8.42], [2.48, 8.89, 9.12], [0.69, 2.1, 9.62], [2.51, 4.64, 10.26], [1.49, 7.04, 10.88], [2.6, 0.2, 11.13], [1.7, 3.02, 11.98], [2.17, 7.64, 13.22], [2.94, 5.09, 13.48], [0.96, 2.66, 14.46], [2.06, -0.04, 15.29], [1.15, 6.8, 15.55], [2.0, 4.36, 16.1], [0.19, 1.84, 16.83], [2.05, 8.59, 17.4], [2.96, 6.09, 18.0], [1.11, 3.61, 18.61], [2.05, 1.08, 19.29], [1.12, 7.86, 19.87], [2.03, 5.36, 20.46], [2.95, 2.86, 21.07], [1.15, 0.35, 21.78], [2.92, 7.16, 22.28], [1.11, 4.61, 22.9], [4.3, 9.24, 2.31], [5.19, 2.51, 2.93], [4.33, 4.96, 3.44], [6.13, 7.46, 4.14], [4.31, 0.69, 4.75], [3.39, 3.2, 5.35], [5.23, 5.67, 5.95], [4.3, 8.18, 6.61], [5.25, 1.4, 7.19], [4.31, 3.9, 7.81], [3.4, 6.4, 8.43], [5.2, 8.89, 9.12], [3.44, 2.11, 9.58], [5.23, 4.62, 10.29], [4.21, 7.03, 10.89], [5.24, 0.39, 11.63], [4.41, 2.9, 11.99], [4.92, 7.63, 13.23], [5.65, 5.08, 13.48], [3.75, 2.47, 14.39], [4.8, 0.06, 14.99], [3.89, 6.79, 15.55], [4.73, 4.32, 16.08], [2.95, 1.83, 16.85], [4.77, 8.59, 17.39], [5.68, 6.08, 18.0], [3.84, 3.6, 18.6], [4.78, 1.08, 19.28], [3.84, 7.86, 19.85], [4.76, 5.36, 20.45], [5.68, 2.86, 21.07], [3.88, 0.35, 21.77], [5.64, 7.16, 22.28], [3.84, 4.61, 22.89], [7.02, 9.24, 2.32], [7.92, 2.51, 2.93], [7.06, 4.96, 3.44], [8.86, 7.46, 4.14], [7.04, 0.69, 4.75], [6.12, 3.19, 5.36], [7.96, 5.67, 5.94], [7.02, 8.17, 6.59], [7.97, 1.39, 7.21], [7.04, 3.89, 7.82], [6.12, 6.38, 8.43], [7.91, 8.85, 8.99], [6.16, 2.08, 9.64], [7.96, 4.61, 10.27], [6.94, 7.01, 10.89], [7.94, 0.4, 11.66], [7.16, 2.94, 11.99], [7.62, 7.62, 13.22], [8.4, 5.12, 13.47], [6.48, 2.47, 14.34], [7.52, 0.06, 14.95], [6.6, 6.76, 15.57], [7.46, 4.33, 16.08], [5.68, 1.82, 16.8], [7.48, 8.57, 17.48], [8.41, 6.08, 18.02], [6.57, 3.6, 18.59], [7.51, 1.08, 19.26], [6.55, 7.86, 19.87], [7.48, 5.36, 20.46], [8.4, 2.86, 21.07], [6.61, 0.35, 21.77], [8.37, 7.16, 22.29], [6.56, 4.61, 22.89], [9.75, 9.24, 2.31], [10.65, 2.51, 2.93], [9.79, 4.96, 3.44], [11.59, 7.46, 4.14], [9.76, 0.69, 4.75], [8.84, 3.19, 5.36], [10.69, 5.67, 5.94], [9.76, 8.17, 6.58], [10.68, 1.4, 7.19], [9.76, 3.89, 7.81], [8.86, 6.37, 8.41], [10.74, 8.86, 9.01], [8.88, 2.09, 9.64], [10.7, 4.62, 10.26], [9.69, 6.98, 10.86], [10.66, 0.36, 11.6], [9.91, 2.94, 11.99], [10.32, 7.73, 13.22], [11.09, 5.16, 13.49], [9.2, 2.49, 14.35], [10.26, 0.08, 14.95], [9.34, 6.77, 15.58], [10.16, 4.36, 16.11], [8.4, 1.82, 16.79], [10.27, 8.57, 17.47], [11.15, 6.09, 18.01], [9.29, 3.6, 18.6], [10.22, 1.08, 19.27], [9.3, 7.86, 19.87], [10.22, 5.36, 20.46], [11.13, 2.86, 21.07], [9.33, 0.35, 21.77], [11.1, 7.16, 22.28], [9.29, 4.61, 22.9], [1.91, 0.84, 13.18]]}, "run_times": ["search for forms and paths on the learned potential PET-MAD, 39 runs (127 to 161 atoms): 2 to 1,123 s each on 8 vCPUs (AMD EPYC, AMD EPYC 9755, Intel Xeon).", "search for forms and paths on the learned potential PET-MAD, 2 runs (159 to 161 atoms): 1,745 to 3,458 s each on 16 vCPUs (AMD EPYC).", "force constants on the learned potential PET-MAD, from which DFT's optimiser starts, 17 runs (159 to 161 atoms): 43 to 201 s each on 8 vCPUs (AMD EPYC, Intel Xeon).", "r²SCAN relaxations of forms, paths and saddles in the DFT code, 22 runs (159 to 161 atoms): 16 to 211 s each on one H100.", "r²SCAN single point, with a search for lower electronic states, in the DFT code, 28 runs (127 to 161 atoms): 35 to 65 s each on one H100.", "PBEsol stresses of the perfect crystal, for its lattice, in the DFT code (1 atoms): 5 s on 16 vCPUs (AMD EPYC).", "PBEsol single point, with a search for lower electronic states, in the DFT code, 15 runs (127 to 161 atoms): 23 to 35 s each on one H100.", "RPBE stresses of the perfect crystal, for its lattice, in the DFT code (1 atoms): 4 s on 16 vCPUs (AMD EPYC).", "RPBE single point, with a search for lower electronic states, in the DFT code, 15 runs (127 to 161 atoms): 14 to 36 s each on one H100.", "r²SCAN single point, with a search for lower electronic states, in the DFT code (160 atoms): 41 s on one H200.", "r²SCAN relaxations of forms, paths and saddles in the DFT code, 29 runs (127 to 129 atoms): 43 to 10,840 s each on 8 vCPUs (AMD EPYC, AMD EPYC 9755, Intel Xeon, Intel Xeon 6975P-C).", "r²SCAN single point, with a search for lower electronic states, in the DFT code (128 atoms): 265 s on 16 vCPUs (AMD EPYC).", "PBEsol single point, with a search for lower electronic states, in the DFT code (128 atoms): 26 s on one H200.", "RPBE single point, with a search for lower electronic states, in the DFT code (128 atoms): 15 s on one H200."]}